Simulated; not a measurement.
{"fragment": "cyclo[C(CHCH3)CHCHCHCH]", "formula": "C7H8", "face": "NiSi(010)", "about": "Part of a network of reactions for the thermal atomic layer deposition of NiSi on itself. The slab was cut from the crystal at rev-vdW-DF2's lattice (a = 5.156, b = 3.364, c = 5.600 Å), and is 6.7 Å thick, with its lowest 40% of atoms held and Ni and Si outermost. In rev-vdW-DF2 its surface energy is 16% above that of the lowest face that was tried, (111), at chemical potentials midway between those of the film's equilibria with its two neighbouring solids. In rev-vdW-DF2's tests of this slab with Cl, CO and an adatom, a finer k-mesh than the energies' moved an energy of adsorption by up to 0.01 eV (0.9%), a wider cell (where the site was the same) by 0.05 eV (3.9%), and more held layers by 0.03 eV (2.3%), where the percentages are of those energies' mean size. Large adsorbates in the wide cell also shift the top atoms sideways, by up to 0.5 Å, which those tests don't cover. ", "method": "Plane-wave PAW DFT. rev-vdW-DF2 made the structures and vibrations, from starts that learned potentials proposed, and r²SCAN+rVV10, optB88-vdW and RPBE are single points on those structures. optB88-vdW is close kin to rev-vdW-DF2, so their agreement shows little, and RPBE has no dispersion, so it binds large fragments too weakly. A star marks what is adsorbed. Each fragment is alone in its cell on a clean face, where a film that grows is crowded and rough. Energies are electronic, with no zero-point energy unless they say so. The slab is Ni40Si40, with its lowest 32 atoms held, in a cell of 1.16 nm² by 25 Å, with a dipole correction. Its k-mesh is 2×2 shifted for structures and 3×3 shifted for energies, which are extrapolated from a Gaussian smearing of 0.2 eV. Each energy had a search for lower electronic states. rev-vdW-DF2's also tested for a magnet, and the other methods have spin only where it found one. Free molecules and solids were relaxed in rev-vdW-DF2 too, in cells and meshes of their own, and each method has one cutoff for them and the slab. Atoms count as bonded within 1.22 times the sum of their covalent radii plus 0.1 Å, and hollows of different stacking aren't told apart. Wavenumbers are with the slab held still, so by the reduced mass the stretch of a bond to one of its atoms is too low, by up to about half where that atom is much the lighter.", "search": "The learned potential PET-MAD relaxed 112 starts, which were made by docking it at random sites. It then tried 96 changes to the lowest. Another learned potential relaxed 144 more starts. DFT relaxed 4 of the proposed structures.", "known_errors": ["Against 9 binding energies of H, O and small molecules on Ru, Rh and Ir, derived from measurements, the mean absolute error was 0.33 eV (29% of the mean size) in rev-vdW-DF2, 0.49 (43%) in r²SCAN+rVV10, 0.33 (29%) in optB88-vdW and 0.29 (25%) in RPBE. In rev-vdW-DF2, all of them were too strong. RPBE's error is mostly that of NH₃ and two alkanes, which it binds too weakly or not at all. In rev-vdW-DF2, 7 differences between them of over 0.2 eV (0.61 on average) were 25% off, and 100% had the right sign. So rev-vdW-DF2 missed our pass mark (0.2 eV and 25%, with differences under 50% off and 85% right in sign). Trends between faces are barely tested. No measured case had a halogen, a precursor or a large ligand, or was on Mo or a compound.", "A random 75 early fragments were searched again, about three times as hard and from another seed. In rev-vdW-DF2 that found a state over 0.1 eV lower (3% of a mean formation energy) in 6 of them, by at most 0.8 eV. The larger ones among them had had about 50 to 65 starts on PET-MAD, where later ones have 112."], "first_starts_that_became_something_else_on_PET-MAD": {"cyclo[C(CHCH3)CHCCHCH]* + H*": 2}, "adsorption_energy_eV": {"reaction": "cyclo[C(CHCH3)CHCHCHCH](g) → cyclo[C(CHCH3)CHCHCHCH]*", "rev-vdW-DF2": -3.13, "r²SCAN+rVV10": -3.67, "optB88-vdW": -3.01, "RPBE": -1.5, "range": "2.17 eV, 77% of their mean size (0.66 eV without RPBE)", "signs": "agree"}, "formation_energy_eV": {"reaction": "7 CH4(g) → cyclo[C(CHCH3)CHCHCHCH]* + 10 H2(g)", "rev-vdW-DF2": 5.15, "r²SCAN+rVV10": 5.67, "optB88-vdW": 5.2, "RPBE": 7.54, "range": "2.39 eV, 41% of their mean size (0.52 eV without RPBE)", "signs": "agree"}, "desorption": {"about": "Whole, by detailed balance with an ideal gas, assuming that every collision sticks with no barrier, on 15 sites a nm². It may react sooner. The adsorbate's atoms vibrate harmonically on a rigid slab, with imaginary modes and those under 50 cm⁻¹ raised to that, which understates the entropy of what is loosely bound.", "°C": [200, 300, 400], "rev-vdW-DF2_zero_point_change_on_adsorbing_eV": 0.03, "free_energy_of_adsorption_at_10_Pa_eV": {"rev-vdW-DF2": [-1.59, -1.27, -0.96], "r²SCAN+rVV10": [-2.14, -1.82, -1.5], "optB88-vdW": [-1.48, -1.16, -0.85], "RPBE": [0.04, 0.36, 0.67]}, "log10_rate_constant_per_s": {"rev-vdW-DF2": [-13.0, -7.3, -3.3], "r²SCAN+rVV10": [-18.8, -12.1, -7.4], "optB88-vdW": [-11.8, -6.3, -2.5], "RPBE": [4.3, 7.0, 8.9], "range": [23.1, 19.1, 16.3], "range_without_RPBE": [7.0, 5.8, 4.9]}}, "in_rev-vdW-DF2": {"bonded": "C to 1 Si (×3); C to 1 Ni (×2)", "bonds_to_the_slab_Å": {"C5–Si(s)": [2.01], "C8–Si(s)": [1.97], "C10–Si(s)": [1.95], "C12–Ni(s)": [2.16], "C14–Ni(s)": [2.19]}, "own_bonds_Å": {"C1–C5": 1.53, "C5–C7": 1.46, "C7–C8": 1.48, "C8–C10": 1.54, "C10–C12": 1.51, "C7–C14": 1.42, "C12–C14": 1.42}, "bader_charge_e": -1.56, "bader_charges_e": {"C1": 0.03, "C5": -0.48, "C7": -0.02, "C8": -0.54, "C10": -0.56, "C12": -0.13, "C14": -0.1}, "work_function_eV": {"clean": 5.01, "with_it": 4.11}, "d_band_centre_of_the_bonded_atoms_when_clean_eV": -1.77, "largest_move_of_a_slab_atom_Å": 0.35, "wavenumbers_cm-1": "86 140 183 212 229 241 275 317 389 459 479 615 634 664 746 783 851 864 872 911 925 954 965 987 1032 1048 1053 1121 1179 1216 1248 1324 1353 1358 1404 1436 1439 2925 2933 2937 2990 2992 3006 3102 3123", "poses_and_their_eV_above_it_on_the_structures_mesh": [["C to 1 Si (×3); C to 1 Ni (×2)", 0.0], ["C to 1 Si (×3); C to 1 Ni (×2)", 0.03], ["C to 1 Si (×3); C to 1 Ni (×2)", 0.12], ["C to 1 Si (×3); C to 1 Ni (×2)", 0.18]], "structure_Å": "C1 0.00 0.00 2.90; H2 -0.24 1.07 2.78; H3 -0.20 -0.29 3.94; H4 1.08 -0.12 2.71; C5 -0.84 -0.84 1.93; H6 -1.91 -0.62 2.01; C7 -0.60 -2.28 1.96; C8 -1.64 -3.31 1.70; H9 -2.46 -3.23 2.43; C10 -0.92 -4.67 1.76; H11 -1.39 -5.41 2.42; C12 0.51 -4.32 2.09; H13 1.22 -5.04 2.51; C14 0.66 -2.91 2.18; H15 1.54 -2.40 2.54; Si(s) -0.32 -0.31 0.06; Si(s) -2.53 -2.86 0.00; Si(s) -0.42 -5.31 0.00; Ni(s) 1.24 -3.60 0.18"}, "run_times": ["a search for a fragment's poses with the learned potential PET-MAD (95 atoms): 961 s on 16 vCPUs (Intel Xeon).", "relaxations with a learned potential, and not DFT (95 atoms): 26 s on one shared H100.", "rev-vdW-DF2 relaxation of a slab, 5 runs (80 to 95 atoms): 40 to 327 s each on 16 vCPUs (Intel Xeon).", "rev-vdW-DF2 single point on a slab, with a search for lower electronic states, 3 runs (80 to 95 atoms): 38 to 545 s each on 16 vCPUs (Intel Xeon).", "r²SCAN+rVV10 single point on a slab, with a search for lower electronic states, 2 runs (80 to 95 atoms): 157 to 477 s each on 16 vCPUs (AMD EPYC, Intel Xeon).", "optB88-vdW single point on a slab, with a search for lower electronic states, 2 runs (80 to 95 atoms): 35 to 171 s each on 16 vCPUs (AMD EPYC, Intel Xeon).", "RPBE single point on a slab, with a search for lower electronic states, 2 runs (80 to 95 atoms): 28 to 62 s each on 16 vCPUs (AMD EPYC).", "rev-vdW-DF2 force constants of an adsorbate by finite differences in the DFT code, 3 runs (95 atoms): 430 to 978 s each on 16 vCPUs (AMD EPYC, Intel Xeon)."]}